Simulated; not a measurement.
{"formula": "RuAsSe", "space_group": "P2_1/c", "property": "relaxed structure and formation energy", "method": {"name": "r²SCAN", "program": "dft", "known_error": "On compounds other than oxides and halides in our tests, it missed measured formation enthalpies by 0.06 eV per atom and volumes by 1.6% on average. Its competing phases and elements may have used any of our builds. Put on one zero, their energies agreed within 0.13 meV per atom in nine of ten, but about one magnetic run in fifty ended in another state."}, "notes": ["A learned potential took the relaxation's first steps, and DFT finished it. No distortion of lower symmetry was looked for, except any that an order of spins or orbitals brings, so the crystal may be unstable against one.", "The hull is built from a list of measured and predicted phases of these elements, in the same method. Most of those were relaxed by a learned potential and then loosely by DFT, which in a few left the potential's cell as it was.", "In our tests the cohesive energies of 22 transition metals missed by 0.4 eV per atom on average, and a compound carries its elements' errors in proportion.", "The relaxed crystal is itself among the listed phases, one from the Materials Project."], "values": {"formation_energy_eV_per_atom": -0.484, "energy_above_hull_meV_per_atom": 60, "cohesive_energy_eV_per_atom": 4.38, "band_gap_eV": 0.72, "gap_is_direct": false, "least_direct_gap_eV": 1.06, "density_g_per_cm3": 7.99, "volume_Å3_per_atom": 17.66, "magnetic_order": "none", "dimensions_of_bonding": 3, "is_polar": false, "nearest_neighbours_Å": {"Ru–Se": 2.43, "Ru–As": 2.49}, "neighbours": {"Ru": "3 Se (2 at 2.43 and 1 at 2.45 Å), 3 As (1 at 2.49, 1 at 2.50 and 1 at 2.51 Å) and 1 Ru at 2.95 Å [RuSe₃As₃ octahedron, angles 78 to 105°]", "As": "3 Ru (1 at 2.49, 1 at 2.50 and 1 at 2.51 Å) and 1 Se at 2.53 Å", "Se": "3 Ru (2 at 2.43 and 1 at 2.45 Å) and 1 As at 2.53 Å"}, "lowest_mixture_of_other_formulas": [{"formula": "RuAs2", "space_group": "Pnnm", "share_of_atoms": 0.5, "formation_energy_eV_per_atom": -0.451, "structure_is_from": "the Materials Project"}, {"formula": "RuSe2", "space_group": "Pa-3", "share_of_atoms": 0.5, "formation_energy_eV_per_atom": -0.524, "structure_is_from": "the Materials Project"}], "energy_above_that_mixture_meV_per_atom": 4}, "measured": ["Measured: density 8.11 g/cm³ (arsenopyrite type, 298 K, X-ray density)."], "structure": {"cell": {"a": 6.104, "b": 6.087, "c": 6.173, "beta": 112.47}, "sites": [["Ru", "4e", 0.225, 0.0022, 0.2064], ["As", "4e", 0.3549, 0.1316, 0.6218], ["Se", "4e", 0.1599, 0.6274, 0.3136]], "relaxed_in": "r²SCAN", "before_relaxation": {"source": "a calculated one from the Materials Project", "space_group": "P2_1/c", "cell": {"a": 6.104, "b": 6.088, "c": 6.175, "beta": 112.42}, "sites": [["Ru", "4e", 0.2252, 0.0024, 0.2063], ["As", "4e", 0.3551, 0.1319, 0.6214], ["Se", "4e", 0.1598, 0.6275, 0.3132]]}}, "notes_on_the_results": {"notes": ["Through its 3 Se, Ru shares an edge with 1 Ru, and corners with 4 Ru (Ru–Se–Ru 122 to 126°). That count leaves out As.", "The formation energy is relative to hcp Ru, black As (not its usual form) and trigonal Se.", "The crystal lies 60 meV per atom above another structure of this formula, one from our own calculations in space group P2_1/c too but with its atoms arranged differently. That structure has a formation energy of −0.545 eV per atom and 17.8 Å³ per atom, and is listed with 12 atoms in its primitive cell. On its own mesh of k-points, that structure's gap is 1.2 eV in r²SCAN.", "No moments survive from a start with parallel spins.", "The band gap is indirect, from the zone-boundary point k = (0.5, 0, 0) to Γ. The least direct gap lies at a point near k = (0.42, 0, −0.12). Here k is in the reciprocal axes of the conventional cell.", "At its size, the gap in r²SCAN is typically 20 to 40% too narrow, by our tests, and can be under half the real one."]}, "run_times": {"relaxation_and_ground_state": ["The learned potential PET-MAD, first guess at the structure, which DFT may not use (12 atoms): 13 s on 4 vCPUs (AMD EPYC).", "r²SCAN single point, 3 runs (12 atoms): from 12 s (192 k-points) to 23 s (180 k-points) on 4 vCPUs, summing to 52 s.", "r²SCAN relaxation (12 atoms, 96 k-points, 7 steps): 15 s on 4 vCPUs (AMD EPYC 9R45).", "r²SCAN single point with band energies, 3 runs (12 atoms, 5×5×5 k-mesh): from 16 s (bands at 17 k-points) to 42 s (bands at 192 k-points) on 4 vCPUs, summing to 76 s.", "Together these used 10 vCPU-minutes."]}}